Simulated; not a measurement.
{"formula": "La5Ir4Sn10", "space_group": "P4/mbm", "property": "surface energy and work function", "of": {"face": "(1 1 0)", "termination": "half a plane of La, with 2 Sn at 0.44 Å beneath it as cut"}, "method": {"name": "r²SCAN on a slab", "program": "dft", "known_error": "In our r²SCAN tests, work functions were 0.2 eV too low on average and up to 0.7 (37 faces of 16 crystals), and five elements' mean surface energies within 21% of measurement; compounds' are untested."}, "notes": ["The surface stress is rough: in our test on one face of a metal, it went from 0.8 to 1.9 N/m with the mesh and the thickness.", "The cut leaves half of one plane on each side, and a face that ends in a whole plane can have very different values.", "The slab is bare and stoichiometric. A learned potential (PET-OMat) chose its cut and starting positions, from which r²SCAN relaxed it. A reconstruction may have been missed, and no other thickness was tried.", "The values leave out spin–orbit coupling."], "structure": {"cell": {"a": 14.196, "c": 4.719}, "sites": [["La", "2a", 0, 0, 0], ["La", "4h", 0.1109, 0.6109, 0.5], ["La", "4h", 0.3229, 0.8229, 0.5], ["Ir", "8i", 0.0272, 0.2453, 0], ["Sn", "4g", 0.4295, 0.9295, 0], ["Sn", "8i", 0.1546, 0.8015, 0], ["Sn", "8j", 0.0018, 0.1636, 0.5]], "relaxed_in": "r²SCAN", "starting_structure": "a calculated one from the Materials Project", "slab": {"atoms": 76, "thickness_A": 20.1, "surface_cell": {"a": 4.72, "b": 20.08, "gamma": 90.0}}}, "values": {"surface_energy_J_per_m2": 1.07, "work_function_eV": 3.33, "tensile_surface_stress_averaged_over_directions_N_per_m": 1.1, "outer_atoms_move_out_from_slab_middle_A": {"La": -0.31}}, "ground_state": {"method": "r²SCAN", "program": "dft", "energy_above_hull_meV_per_atom": 12, "magnetic_order": "none"}, "notes_on_the_results": {"notes": ["The cut breaks 21.1 La–Sn (3.31 to 3.57 Å), 4.2 Ir–Sn (2.75 Å), 4.2 La–Ir (3.50 Å), 4.2 Sn–Sn (3.29 Å) and 2.1 La–La (4.26 Å) bonds per nm², for the two new faces together.", "Another cut of this face gives 1.15 J/m², as the mean of its two sides."]}, "run_times": {"this_property": ["The learned potential PET-OMat, first guess at the structure, which DFT may not use (38 atoms): 10 s on 4 vCPUs (Intel Xeon).", "The learned potential PET-OMat, screening and relaxations of candidate slabs, 4 runs: from 2.4 min (at most 112 atoms, 1 face) to 3.4 min (at most 144 atoms, 4 faces) on 16 vCPUs (AMD EPYC), summing to 11 min.", "r²SCAN relaxation in a fixed cell, 7 runs (cell with vacuum): from 2.1 min (76 atoms, 16 k-points, 6 steps) to 16 min (76 atoms, 16 k-points, 11 steps) on 16 vCPUs (AMD EPYC), summing to 51 min.", "r²SCAN single point, 12 runs: from 2.1 min (38 atoms, 252 k-points) to 6.3 min (76 atoms, 24 k-points, cell with vacuum) on 16 vCPUs (AMD EPYC), summing to 46 min.", "Together these used 29 vCPU-hours.", "These runs were for 7 cuts of its faces together."]}}